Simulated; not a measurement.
{"formula": "Mn3NiP2", "space_group": "Pmc2_1", "property": "Bader charges", "method": {"name": "r²SCAN, with Bader's analysis of the density", "program": "our DFT code", "known_error": "In our tests on over 100 crystals, our DFT code's and VASP's mean charges of an element differed by 0.01 e in the median, and by about 0.3 e at most, in perchlorates, where our DFT code's match a calculation with all the electrons."}, "notes": ["Sites are numbered by element in the order of the structure's list, and are given only where an element's atoms differ by 0.05 e or more.", "A Bader charge is not an oxidation state: in a salt it's usually smaller, and in an alloy it also counts how the atoms share the space.", "Our own script averages the atoms' charges, and gives any maximum of the density on a bond between two like atoms of a non-metal or metalloid to those atoms.", "Electrons between the atoms, as in an electride, count as an atom's unless the density has a maximum there.", "The remaining notes are on the crystal's structure and ground state.", "r²SCAN can give a metal moments that are too large, or that the real one lacks, and can choose the wrong order.", "r²SCAN's large moments on Mn made several metals' volumes over 5% too large in our tests."], "values": {"mean_charges_e": {"Mn": 0.79, "Ni": -0.05, "P": -1.16}, "charges_of_unlike_sites_e": {"Mn1": 0.93, "Mn2": 0.56, "Mn3": 0.88}, "mean_basin_volumes_Å3": {"Mn": 10.6, "Ni": 11.2, "P": 16.4}}, "structure": {"cell": {"a": 3.596, "b": 6.905, "c": 6.117}, "sites": [["Mn", "2a", 0, 0.0789, 0], ["Mn", "2a", 0, 0.3162, 0.3888], ["Mn", "2b", 0.5, 0.4186, 0.0549], ["Ni", "2b", 0.5, 0.1846, 0.6717], ["P", "2a", 0, 0.3715, 0.7666], ["P", "2b", 0.5, 0.1225, 0.2937]], "relaxed_in": "r²SCAN", "starting_structure": "a calculated one from the Materials Project"}, "ground_state": {"method": "r²SCAN", "program": "our DFT code", "energy_above_hull_meV_per_atom": 0, "magnetic_order": "ferrimagnetic"}, "run_times": {"this_property": ["Our DFT code, r²SCAN single point with Bader charges (12 atoms, 588 k-points, spin-polarised): 65 s on 16 vCPUs (AMD EPYC)."]}}